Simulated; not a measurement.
{"formula": "Co4Ni7Rh", "space_group": "P-1", "property": "orbital make-up of the electronic states", "method": {"name": "r²SCAN, with Löwdin's projections of the states", "program": "our DFT code", "known_error": "In our tests on 61 crystals, our DFT code and VASP agreed within 0.05 eV on a centre and 1 point on a share nine times in ten, but another choice of orbitals often changes a share by 10 to 60% of itself, and typically moves a centre by 0.1 eV, or by 0.3 for an early metal's d and 0.7 for a metal's p."}, "notes": ["Our DFT code projects the states on free atoms' orbitals, made orthogonal by Löwdin's method, and our own script averages over energy, so counts and shares are approximate.", "A shell's centre is the mean energy of the middle 80% of its filled states, over all its element's atoms, and its marks are the means around their 10% and 90% points. Its count includes its share of the bonds, so a formally empty shell has one too.", "Energies are from the Fermi level, and states are counted down to −12 eV. A shell may have gaps between its marks, so its centre is a mean and needn't be a level. Weight in a distant band can pull a mark far out, and the centre too.", "Densities of states are of both spins, and are converged to about 5%, except beside narrow peaks and in dips. Those at the Fermi level are averaged over about 0.1 eV, so beside a steep edge they take in its tail.", "The rest of the states lies in shells that aren't named, such as most elements' outer s, or in no orbital, as between the atoms. Most metals' empty p shells aren't projected on, so their neighbours' counts and shares take in part of that weight.", "The remaining notes are on the crystal's structure and ground state.", "r²SCAN puts the magnetic metals Cr, Fe and Co too low in energy beside many of their compounds, so one that has been made can seem unstable, most of all where that element is among its competing phases.", "r²SCAN can give a metal moments that are too large, or that the real one lacks, and can choose the wrong order."], "caution": "The crystal's structure or ground state is in some doubt; see the notes after the results.", "structure": {"cell": {"a": 4.266, "b": 5.043, "c": 6.512, "alpha": 79.05, "beta": 72.68, "gamma": 89.78}, "sites": [["Co", "2i", 0.0037, 0.6681, 0.3391], ["Co", "2i", 0.4994, 0.0841, 0.6632], ["Ni", "1a", 0, 0, 0], ["Ni", "2i", 0.0006, 0.838, 0.6639], ["Ni", "2i", 0.4984, 0.4157, 0.337], ["Ni", "2i", 0.4991, 0.7571, 0.9994], ["Rh", "1c", 0, 0.5, 0]], "relaxed_in": "r²SCAN", "starting_structure": "a calculated one from the Alexandria database"}, "values": {"filled_shells": {"Co 3d": {"electrons_per_atom": 7.7, "centre_eV": -2.97, "lower_mark_eV": -5.0, "upper_mark_eV": -0.9}, "Ni 3d": {"electrons_per_atom": 8.8, "centre_eV": -2.36, "lower_mark_eV": -4.4, "upper_mark_eV": -0.8}, "Rh 4d": {"electrons_per_atom": 8.4, "centre_eV": -3.35, "lower_mark_eV": -5.5, "upper_mark_eV": -0.8}}, "states_at_the_fermi_level_per_eV_per_atom": 0.88, "mean_states_per_eV_per_atom_in_ranges_from_the_fermi_level": {"−1.5 to 0 eV": 1.48, "−0.3 to 0 eV": 0.92, "0 to 0.3 eV": 0.87, "0 to 1.5 eV": 0.89}, "shares_at_the_fermi_level_percent": {"Ni 3d": 52, "Co 3d": 30, "Rh 4d": 8, "the rest": 10}, "states_at_the_fermi_level_per_eV_per_atom_of_its_element": {"Co 3d": 0.79, "Ni 3d": 0.78, "Rh 4d": 0.8}}, "ground_state": {"method": "r²SCAN", "program": "our DFT code", "energy_above_hull_meV_per_atom": 18, "magnetic_order": "ferromagnetic"}, "notes_on_the_results": {"notes": ["Within 1.5 eV of the Fermi level the density of states, per eV and atom and averaged over about 0.1 eV, is highest (2.66) at −1.40 eV. Within 1.5 eV of the Fermi level it is lowest (0.34) at +1.35 eV.", "The remaining notes are on the crystal's structure and ground state.", "The ground state leaves out spin–orbit coupling, which is strong on Rh, and can change or remove the moments, and with them the order and any gap."]}, "run_times": {"this_property": ["Our DFT code, r²SCAN single point with density of states (12 atoms, 378 k-points, 2,288-point k-mesh for the density of states, spin-polarised): 6.5 min on 16 vCPUs (AMD EPYC)."]}}